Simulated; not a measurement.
{"formula": "Li2MgHg3", "space_group": "P4/mmm", "property": "electric field gradients and quadrupole couplings", "method": {"name": "r²SCAN", "program": "dft", "known_error": "In our tests on 74 crystals, 83 quadrupole couplings of various elements lay typically 10% from the measured ones, and within 25% four times in five, though small ones can be far off."}, "notes": ["Spin–orbit coupling is left out, which can move the gradients at and beside Hg. In our tests it moved some heavy elements' by next to nothing, and Bi's in Bi₂Se₃ by over half."], "caution": "Some of these results are doubtful; see the notes after them.", "structure": {"cell": {"a": 3.355, "c": 9.999}, "sites": [["Li", "2g", 0, 0, 0.338], ["Mg", "1a", 0, 0, 0], ["Hg", "1d", 0.5, 0.5, 0.5], ["Hg", "2h", 0.5, 0.5, 0.1811]], "relaxed_in": "r²SCAN", "starting_structure": "a calculated one from the Open Quantum Materials Database"}, "values": {"sites": null}, "ground_state": {"method": "r²SCAN", "program": "dft", "energy_above_hull_meV_per_atom": 0, "magnetic_order": "none"}, "notes_on_the_results": {"notes": ["The gradients are for atoms at rest. Vzz is the tensor's principal value of largest size, in 10²¹ V/m², and η its asymmetry. C_Q is the size of eQVzz/h, for ²⁰¹Hg, which has spin 3/2 and Q = +387 mb (Stone, IAEA, INDC(NDS)-0833, 2021). A site's number counts its element's sites in the structure's order. None is given as a value, since a gradient at Hg didn't settle.", "At Hg1, Vzz = −4.26 along c (towards a neighbouring Hg) and η = 0, so ²⁰¹Hg has C_Q = 39.9 MHz and its NQR line at 20.0 MHz. A coarser mesh of k-points changes it by 6%.", "The gradient at Hg2 didn't settle, since its Vzz of about −0.63 changes by 0.60 on a coarser mesh of k-points.", "Vzz at other sites: Li under 0.005 in size, Mg +0.02.", "At another element's site that isn't called unsure, a coarser mesh of k-points may change the gradient by up to a quarter, or by 0.04 × 10²¹ V/m² where it is small."]}, "run_times": {"this_property": ["r²SCAN single point with electric field gradients (6 atoms, 3,468 k-points, 800 eV cutoff): 22 s on 16 vCPUs (Intel Xeon).", "r²SCAN single point with electric field gradients (6 atoms, 1,600 k-points, 800 eV cutoff): 40 s on 4 vCPUs (Intel Xeon).", "Together these used 8.5 vCPU-minutes."]}}